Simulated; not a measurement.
{"material": "ZrO2 with Y on 6.25% of the cation sites and compensating vacancies on 1.56% of the O sites, with the dopants in quasi-random arrangement 3, stress-free", "series": ["ZrO2 with 2 Y on cation sites and 1 anion vacancy, in a cell of 32 formula units, stress-free: the dopants' arrangement changes", "ZrO2 with 2 X on cation sites and 1 anion vacancy, in a cell of 32 formula units, with the dopants in quasi-random arrangement 3, stress-free: the element X changes", "ZrO2 with 2n Y on cation sites and n anion vacancies, in a cell of 32 formula units, with the dopants in quasi-random arrangement 3, stress-free: the number n changes"], "method": "Plane-wave PAW DFT in our DFT code, with static nuclei, in a neutral periodic cell of 32 formula units, Zr30Y2O63. Structures were searched with the learned potential PET-MAD, which also proposed the steps, and relaxed on r²SCAN+rVV10's forces at the k-point (¼, ¼, ¼). Values in r²SCAN, PBEsol and LDA are each relaxed again in that functional, on its own lattice, and HSE06's are single points on the r²SCAN+rVV10 structures. Energies, gaps and charges are taken on four k-points that include Γ, after a search for lower electronic states, which also tries spin in the main method, and in the others if the gap is narrow. A gap is between the last filled and the first empty level there, a defect's included. The smooth cutoff is centred at 570 eV, or 510 eV in HSE06. The cell's edges are free and its angles held. The polar phase's long axis is a, its polar and spacer layers alternate along b, and its polar axis is c. Space groups are those of the pure oxides. The starting state was tested for a plateau by relaxing its atoms further, towards 0.001 eV/Å, and then its cell if they moved, and any fall of over 0.5 meV per formula unit was kept. The reversed states and any minimum on a route weren't tested so. The cations are in one fixed quasi-random arrangement. Coordinations are Hoppe's effective ones, with their weighted bond lengths. The dopants' and vacancies' sites aren't searched again in the reversed state, so it can differ in energy. Uniform reversal is a climbing elastic band on which the rows of anions along c are held in step, as is the ions' net shift along a and b. The atoms are otherwise free. A barrier is its top over the starting state. That top wasn't tested for a second unstable direction, so a lower way may lie beside it. The polarisation is half the charge that a reversal moves along c, by Berry phases. Those phases, and the images' and the reversed state's energies, are at (¼, ¼, ¼). The steepest slope is the field along c at which the band's own path would run downhill throughout. Nothing is relaxed in a field, so it only estimates the intrinsic coercive field. Real films switch by nuclei and moving walls, at lower fields. The free path holds no atoms, and its barrier depends on the cell's size. It was searched with PET-MAD, on which its way between the saddles rests. The other methods have only the saddle that is highest in the main one.", "known_errors": ["The checks against measurements give mean differences, for r²SCAN+rVV10 unless another method is named. Our marks were set beforehand. A value's is in brackets, and changes between compositions or stresses have to be within 50% of their size, with 80% going the right way.", "The polarisation by the tetragonal route, against spontaneous ones inferred from Y-doped HfO2 films: 12% off on 3 values (mark 20%). This met our marks.", "That polarisation, against √3 times the remanent one of (111) HfO2 films with Ce, Y or Zr: 2.1 times as large on 5 values (mark 20%); the changes are 46% off; 2 of 2 go the right way. This missed our marks. A remanent value counts only the part of a film that is polar and switches.", "The steepest slope of a uniform reversal's energy against its polarisation, on the route where it's least, against the coercive fields along c of (111) HfO2 films with Ce, Y or Zr: 7.7 times as large on 5 values (mark 50%). This missed our marks. Films switch by nuclei and moving walls.", "Barriers have no measured values. Other dopants weren't checked, nor the effects of vacancies or strain.", "VASP's r²SCAN+rVV10 differs by 4% on 22 barriers (of 74 meV per formula unit on average).", "In undoped crystals, on 24 barriers (of 106 meV per formula unit on average), the differences from the RPA are 5% for r²SCAN+rVV10, 7% for r²SCAN, 5% for PBEsol, 9% for LDA and 12% for HSE06.", "The free path is searched twice, the second time harder, and the lower sound one is kept. ", "Our DFT code warns that the Berry phases' mesh is coarse, but 2×2×4 k-points changed 15 polarisations by 0.3% at most.", "Another quasi-random arrangement of the dopants changed 48 uniform barriers by 11% on average, and 37 meV per formula unit at most."], "starting_state": {"r²SCAN+rVV10": {"a_b_c_A": [5.275, 5.084, 5.117], "volume_per_cation_site_A3": 34.3, "by_element": {"Y": {"coordination": 6.9, "bond_A": 2.286, "bader_charge_e": 2.26}, "Zr": {"coordination": 6.6, "bond_A": 2.143, "bader_charge_e": 2.69}, "O": {"coordination": 3.4, "bond_A": 2.148, "bader_charge_e": -1.35}}, "mean_anion_shifts_from_fluorite_A": {"tetragonal_along_a": 0.335, "polar_along_c": 0.263, "antipolar_along_c": 0.256}}, "gap_eV": {"r²SCAN+rVV10": 3.93, "HSE06": 5.03}}, "uniform_reversal": {"by the tetragonal structure": {"motion": "The threefold oxygens go back through their fluorite sites, and the same layers end polar.", "barrier_meV_per_formula_unit": {"r²SCAN+rVV10": 24.8, "r²SCAN": 24.6, "PBEsol": 25.0, "LDA": 21.7, "HSE06": 24.6}, "polarisation_uC_per_cm2": {"r²SCAN+rVV10": 48.0, "r²SCAN": 46.3, "PBEsol": 48.9, "LDA": 50.3}, "steepest_slope_as_a_field_there_and_back_MV_per_cm": {"r²SCAN+rVV10": [7.4, 6.2], "r²SCAN": [6.8, 6.0], "PBEsol": [7.4, 6.3], "LDA": [10.4, 9.1]}, "reversed_state's_energy_meV_per_formula_unit": {"r²SCAN+rVV10": 7.8, "r²SCAN": 7.3, "PBEsol": 7.2, "LDA": 8.0}, "r²SCAN+rVV10": {"tetragonal_minimum": "yes", "note": "A structure on the way lies below both polar states, so they're only metastable against it.", "anions'_mean_travel_against_the_cations_A": 0.527, "effective_charge_of_an_anion_over_that_travel_e": -1.98, "images": {"charge_switched_uC_per_cm2": [0.0, 6.3, 12.9, 21.4, 28.0, 36.7, 47.7, 59.2, 68.3, 75.9, 83.4, 89.7, 96.0], "energy_meV_per_formula_unit": [0.0, 4.4, 13.3, 19.0, 15.5, -3.4, 6.1, 20.0, 24.8, 20.1, 12.0, 7.8], "largest_force_left_eV_per_A": 0.04}}, "top": {"r²SCAN+rVV10": {"a_b_c_A": [5.247, 5.108, 5.117], "volume_per_cation_site_A3": 34.29, "by_element": {"Y": {"coordination": 7.1, "bond_A": 2.291, "bader_charge_e": 2.26}, "Zr": {"coordination": 6.3, "bond_A": 2.136, "bader_charge_e": 2.69}, "O": {"coordination": 3.2, "bond_A": 2.144, "bader_charge_e": -1.35}}, "mean_anion_shifts_from_fluorite_A": {"tetragonal_along_a": 0.291, "polar_along_c": -0.143, "antipolar_along_c": -0.115}}, "gap_eV": {"r²SCAN+rVV10": 4.14, "HSE06": 5.24}}}, "with the layers changing roles": {"motion": "The spacer layers turn polar as the polar ones turn into spacers. Halfway is the Pbcn structure, or the tetragonal one where the antipolar shift vanishes.", "barrier_meV_per_formula_unit": {"r²SCAN+rVV10": 18.4, "r²SCAN": 19.6, "PBEsol": 18.8, "HSE06": 19.6}, "polarisation_uC_per_cm2": {"r²SCAN+rVV10": 47.7, "r²SCAN": 46.0, "PBEsol": 48.4, "LDA": 49.7}, "steepest_slope_as_a_field_there_and_back_MV_per_cm": {"r²SCAN": [6.1, 5.4], "PBEsol": [6.0, 5.1], "LDA": [7.9, 8.1]}, "reversed_state's_energy_meV_per_formula_unit": {"r²SCAN+rVV10": 2.7, "r²SCAN": 2.6, "PBEsol": 3.9, "LDA": 4.6}, "no_field": "In r²SCAN+rVV10 the band takes another way, or is too irregular for one.", "antipolar_shift_near_halfway_A": {"r²SCAN+rVV10": 0.01, "r²SCAN": 0.01, "PBEsol": 0.01, "LDA": 0.01}, "r²SCAN+rVV10": {"anions'_mean_travel_against_the_cations_A": 0.525, "effective_charge_of_an_anion_over_that_travel_e": -1.98, "images": {"charge_switched_uC_per_cm2": [0.0, 12.0, 22.5, 36.9, 51.8, 49.6, 47.3, 48.5, 55.0, 62.3, 74.1, 84.7, 95.5], "energy_meV_per_formula_unit": [0.0, 11.5, 18.4, 7.1, 0.9, 0.7, 0.1, 0.1, 2.5, 9.4, 18.2, 11.7, 2.7], "largest_force_left_eV_per_A": 0.05}}, "top": {"r²SCAN+rVV10": {"a_b_c_A": [5.236, 5.106, 5.116], "volume_per_cation_site_A3": 34.19, "by_element": {"Y": {"coordination": 7.2, "bond_A": 2.302, "bader_charge_e": 2.26}, "Zr": {"coordination": 6.4, "bond_A": 2.14, "bader_charge_e": 2.69}, "O": {"coordination": 3.3, "bond_A": 2.147, "bader_charge_e": -1.35}}, "mean_anion_shifts_from_fluorite_A": {"tetragonal_along_a": 0.28, "polar_along_c": 0.131, "antipolar_along_c": 0.106}}, "gap_eV": {"r²SCAN+rVV10": 4.23, "HSE06": 5.32}}}, "across the cation planes": {"motion": "The threefold oxygens go on through a plane of cations, by the Pbcm structure. That moves charge the opposite way to the other two routes.", "barrier_meV_per_formula_unit": {"r²SCAN+rVV10": 149.7, "r²SCAN": 160.1, "PBEsol": 150.8, "LDA": 149.8, "HSE06": 179.2}, "polarisation_uC_per_cm2": {"r²SCAN+rVV10": 68.5, "r²SCAN": 69.6, "PBEsol": 68.1, "LDA": 68.6}, "steepest_slope_as_a_field_there_and_back_MV_per_cm": {"r²SCAN+rVV10": [15.4, 15.8], "r²SCAN": [15.9, 16.7], "PBEsol": [15.7, 16.6], "LDA": [16.2, 16.4]}, "reversed_state's_energy_meV_per_formula_unit": {"r²SCAN+rVV10": 9.0, "r²SCAN": 9.1, "PBEsol": 8.2, "LDA": 7.8}, "r²SCAN+rVV10": {"anions'_mean_travel_against_the_cations_A": 0.738, "effective_charge_of_an_anion_over_that_travel_e": -2.02, "images": {"charge_switched_uC_per_cm2": [0.0, 7.8, 17.7, 31.4, 48.9, 70.1, 90.4, 107.1, 119.8, 129.4, 136.9], "energy_meV_per_formula_unit": [0.0, 7.0, 32.7, 77.2, 125.8, 149.4, 127.7, 79.6, 37.8, 15.3, 9.0], "largest_force_left_eV_per_A": 0.05}}, "top": {"r²SCAN+rVV10": {"a_b_c_A": [5.301, 5.045, 5.025], "volume_per_cation_site_A3": 33.6, "by_element": {"Y": {"coordination": 6.4, "bond_A": 2.26, "bader_charge_e": 2.24}, "Zr": {"coordination": 6.1, "bond_A": 2.125, "bader_charge_e": 2.67}, "O": {"coordination": 3.1, "bond_A": 2.119, "bader_charge_e": -1.34}}, "mean_anion_shifts_from_fluorite_A": {"tetragonal_along_a": 0.349, "polar_along_c": 0.629, "antipolar_along_c": 0.628}}, "gap_eV": {"r²SCAN+rVV10": 3.74, "HSE06": 4.78}}}}, "easiest_uniform_route": {"r²SCAN+rVV10": "with the layers changing roles", "r²SCAN": "with the layers changing roles", "PBEsol": "with the layers changing roles", "HSE06": "with the layers changing roles"}, "lowest_free_path_found": {"search": "PET-MAD relaxed 14 paths, towards 3 reversed states. The one that was kept, by its r²SCAN+rVV10 top, began as the route with the layers changing roles, taken as a moving front. It has 2 high summits in PET-MAD, of which r²SCAN+rVV10 refined 2.", "barrier_meV_per_formula_unit": {"r²SCAN+rVV10": 15.5, "r²SCAN": 16.6, "PBEsol": 15.9, "LDA": 10.7, "HSE06": 16.2}, "r²SCAN+rVV10": {"barrier_eV_per_cell": 0.5, "barrier_over_the_lowest_uniform_one": 0.84, "rows_of_oxygen_at_the_top": {"under a fifth of the way": 1, "on their way": 7, "over four fifths of the way": 8}}, "top": {"r²SCAN+rVV10": {"a_b_c_A": [5.236, 5.114, 5.11], "volume_per_cation_site_A3": 34.21, "by_element": {"Y": {"coordination": 7.4, "bond_A": 2.319, "bader_charge_e": 2.26}, "Zr": {"coordination": 6.4, "bond_A": 2.139, "bader_charge_e": 2.69}, "O": {"coordination": 3.3, "bond_A": 2.148, "bader_charge_e": -1.35}}, "mean_anion_shifts_from_fluorite_A": {"tetragonal_along_a": 0.282, "polar_along_c": -0.132, "antipolar_along_c": 0.112}}, "gap_eV": {"r²SCAN+rVV10": 4.23, "HSE06": 5.34}}}, "changes": {"from": "ZrO2 with Y on 6.25% of the cation sites and compensating vacancies on 1.56% of the O sites, stress-free", "the barrier to uniform reversal by the tetragonal structure, in meV per formula unit": {"r²SCAN+rVV10": -6.0, "r²SCAN": -6.2, "PBEsol": -5.2, "HSE06": -5.9, "methods_agree_on_the_sign": "yes"}, "the barrier to uniform reversal with the layers changing roles, in meV per formula unit": {"r²SCAN+rVV10": -14.5, "r²SCAN": -12.8, "PBEsol": -13.7, "HSE06": -12.3, "methods_agree_on_the_sign": "yes"}, "the barrier to uniform reversal across the cation planes, in meV per formula unit": {"r²SCAN+rVV10": 16.8, "r²SCAN": 15.7, "PBEsol": 14.5, "LDA": 15.7, "HSE06": 14.7, "methods_agree_on_the_sign": "yes"}, "the barrier on the lowest free path found, in meV per formula unit": {"r²SCAN+rVV10": -12.0, "r²SCAN": -11.2, "PBEsol": -10.9, "LDA": -11.8, "HSE06": -11.1, "methods_agree_on_the_sign": "yes", "note": "The two paths lead to different reversed states, by different routes, which the methods can rank differently."}, "the polarisation that reverses by the tetragonal structure, in μC/cm²": {"r²SCAN+rVV10": 0.0, "r²SCAN": 0.1, "PBEsol": 0.1, "LDA": 0.1, "methods_agree_on_the_sign": "too close to tell"}, "the polarisation that reverses across the cation planes, in μC/cm²": {"r²SCAN+rVV10": 1.9, "r²SCAN": 1.7, "PBEsol": 1.6, "LDA": 1.8, "methods_agree_on_the_sign": "yes"}}, "r²SCAN+rVV10_structure_at_the_top_with_the_layers_changing_roles": {"cell_A": [[10.472, 0.0, 0.0], [0.0, 10.212, 0.0], [0.0, 0.0, 10.232]], "fractional_positions": {"Y": "0.0061 0.0017 0.0107; 0.2530 0.2422 0.5177", "Zr": "0.9971 0.0096 0.4995; 0.9921 0.2468 0.2584; 0.9939 0.2405 0.7602; 0.0064 0.4949 0.0145; 0.0105 0.5047 0.5041; 0.9932 0.7437 0.2539; 0.9812 0.7308 0.7740; 0.2449 0.0029 0.2629; 0.2583 0.0039 0.7723; 0.2578 0.2478 0.0110; 0.2438 0.5011 0.2594; 0.2400 0.5067 0.7586; 0.2525 0.7475 0.0092; 0.2636 0.7427 0.5031; 0.5089 0.0078 0.0081; 0.5107 0.0077 0.5050; 0.4899 0.2466 0.2589; 0.4944 0.2501 0.7595; 0.5088 0.5039 0.0100; 0.5112 0.5069 0.5022; 0.4930 0.7465 0.2535; 0.4885 0.7483 0.7564; 0.7423 0.0077 0.2547; 0.7442 0.0018 0.7570; 0.7592 0.2468 0.0060; 0.7576 0.2501 0.5117; 0.7427 0.5057 0.2558; 0.7377 0.5049 0.7521; 0.7532 0.7507 0.0080; 0.7627 0.7486 0.5055", "O": "0.1479 0.1319 0.1412; 0.1015 0.1331 0.3832; 0.1337 0.0846 0.6391; 0.1198 0.1401 0.8835; 0.0905 0.3845 0.1576; 0.1594 0.4004 0.4064; 0.0887 0.3834 0.6554; 0.1705 0.3958 0.9131; 0.1454 0.6265 0.1334; 0.1094 0.6400 0.3850; 0.1385 0.6463 0.6383; 0.0992 0.6244 0.8893; 0.1007 0.8774 0.1603; 0.1640 0.8968 0.4288; 0.1478 0.8706 0.8766; 0.3944 0.1157 0.1375; 0.3634 0.1085 0.3848; 0.3996 0.1114 0.6435; 0.3636 0.1201 0.8920; 0.3387 0.3604 0.1593; 0.4164 0.3620 0.4070; 0.3390 0.3598 0.6754; 0.4213 0.3567 0.9163; 0.3942 0.6192 0.1323; 0.3617 0.6144 0.3818; 0.3937 0.6147 0.6338; 0.3508 0.6212 0.8848; 0.3410 0.8618 0.1526; 0.4172 0.8566 0.4062; 0.3276 0.8558 0.6567; 0.4029 0.8705 0.8999; 0.6417 0.1358 0.1350; 0.6089 0.1402 0.3869; 0.6465 0.1327 0.6370; 0.6096 0.1350 0.8868; 0.5880 0.3926 0.1606; 0.6686 0.3982 0.4101; 0.5877 0.3911 0.6536; 0.6681 0.3936 0.9074; 0.6439 0.6346 0.1358; 0.6101 0.6409 0.3846; 0.6438 0.6384 0.6340; 0.6006 0.6363 0.8851; 0.5912 0.8899 0.1548; 0.6695 0.8974 0.4104; 0.5908 0.8882 0.6556; 0.6555 0.8906 0.9039; 0.8869 0.1244 0.1414; 0.8550 0.1138 0.3893; 0.8924 0.1228 0.6327; 0.8551 0.1163 0.8812; 0.8408 0.3688 0.1514; 0.9143 0.3572 0.4095; 0.8360 0.3599 0.6620; 0.9207 0.3506 0.9103; 0.8935 0.6196 0.1325; 0.8589 0.6141 0.3856; 0.8899 0.6143 0.6358; 0.8521 0.6121 0.8845; 0.8398 0.8639 0.1552; 0.9163 0.8555 0.4031; 0.8649 0.8704 0.6487; 0.8961 0.8531 0.9014"}}, "run_times": ["tighter r²SCAN+rVV10 relaxations of the phases in our DFT code, 4 runs (95 atoms): 133 to 184 s each on 8 vCPUs (Intel Xeon).", "one route's r²SCAN+rVV10 relaxations and elastic bands in our DFT code, with starts and steps from PET-MAD, 3 runs (95 atoms): 436 to 658 s each on 16 vCPUs (AMD EPYC).", "a search for paths with PET-MAD, and its r²SCAN+rVV10 saddles in our DFT code, 2 runs (95 atoms): 646 to 1,373 s each on 16 vCPUs (Intel Xeon 6975P-C, Intel Xeon Platinum 8488C).", "r²SCAN+rVV10 single points in our DFT code, with a search for lower electronic states and Bader charges (95 atoms): 2,050 s on 16 vCPUs (Intel Xeon).", "the phases, bands and saddle relaxed again in r²SCAN, in our DFT code, with steps from PET-MAD (95 atoms): 1,577 s on 8 vCPUs (AMD EPYC 9755).", "tighter r²SCAN relaxations of the phases in our DFT code (95 atoms): 502 s on 8 vCPUs (Intel Xeon).", "r²SCAN single points in our DFT code, with a search for lower electronic states (95 atoms): 703 s on 16 vCPUs (Intel Xeon).", "the phases, bands and saddle relaxed again in PBEsol, in our DFT code, with steps from PET-MAD (95 atoms): 1,742 s on 8 vCPUs (Intel Xeon).", "tighter PBEsol relaxations of the phases in our DFT code (95 atoms): 248 s on 8 vCPUs (Intel Xeon).", "PBEsol single points in our DFT code, with a search for lower electronic states (95 atoms): 79 s on 16 vCPUs (Intel Xeon).", "the phases, bands and saddle relaxed again in LDA, in our DFT code, with steps from PET-MAD (95 atoms): 3,049 s on 8 vCPUs (Intel Xeon).", "tighter LDA relaxations of the phases in our DFT code (95 atoms): 651 s on 8 vCPUs (Intel Xeon).", "LDA single points in our DFT code, with a search for lower electronic states (95 atoms): 63 s on 16 vCPUs (AMD EPYC).", "HSE06 single points in our DFT code, with a search for lower electronic states (95 atoms): 53 s on one H100.", "r²SCAN+rVV10 single points in our DFT code, with a search for lower electronic states and Berry phases (95 atoms): 694 s on 16 vCPUs (AMD EPYC).", "r²SCAN single points in our DFT code, with a search for lower electronic states and Berry phases (95 atoms): 760 s on 16 vCPUs (AMD EPYC).", "PBEsol single points in our DFT code, with a search for lower electronic states and Berry phases (95 atoms): 241 s on 16 vCPUs (Intel Xeon).", "LDA single points in our DFT code, with a search for lower electronic states and Berry phases (95 atoms): 380 s on 16 vCPUs (Intel Xeon)."]}